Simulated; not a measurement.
{"formula": "Cs3CeCu2Br9", "space_group": "P-3m1", "property": "plasma frequency and Fermi velocity", "method": {"name": "r²SCAN+rVV10", "program": "The DFT code and BoltzTraP2 26.3.1", "known_error": "In our tests on 28 metals, its plasma frequencies missed the measured ones by 13% in the median and were mostly too high, most of all in the magnets Fe and FeSn, at 1.7 and 2.6 times the measured."}, "notes": ["BoltzTraP2 interpolated the bands from 394 irreducible k-points. The sums over the Fermi surface are at 300 K, without spin–orbit coupling. The plasma frequency is Drude's, unscreened. All electrons are taken to have one mean free path λ, which isn't calculated. Correlations that make electrons heavier are left out.", "These are the figures of the magnetic order that is given, and can change much with that order.", "Where Ce's 4f states lie at the Fermi level, their correlation can make the real velocity and plasma frequency far lower.", "The remaining notes are on the crystal's structure and ground state.", "r²SCAN leaves the 4f electron of trivalent Ce at the Fermi level, which can make an insulator a metal. A partly filled 4f shell has several states in r²SCAN, and a calculation can end in one that is up to 0.1 eV per atom above the lowest. r²SCAN binds monovalent Cu in halides too weakly against divalent Cu and the metal, by 0.3 to 0.5 eV for each Cu atom in our tests against measurement. So it makes the real CuCl, CuBr and CuI unstable, and halides with less Cu too stable.", "Without a U, r²SCAN+rVV10 can turn an insulating oxide or halide with moments into a metal.", "r²SCAN+rVV10 can give a metal moments that are too large, or that the real one lacks, and can choose the wrong order."], "caution": "The crystal's structure or ground state is in some doubt; see the notes after the results.", "values": {"plasma_frequency_eV": 0.64, "rms_fermi_velocity_1e5_m_per_s": 0.74, "resistivity_times_mean_free_path_1e-16_ohm_m2": 146, "lowest_plasma_frequency_eV": 0.48, "highest_plasma_frequency_eV": 0.71, "resistivity_times_mean_free_path_along_best_axis_1e-16_ohm_m2": 132, "resistivity_times_mean_free_path_along_worst_axis_1e-16_ohm_m2": 185, "spin_polarisation_of_current_percent": -100}, "structure": {"cell": {"a": 7.638, "c": 9.43}, "sites": [["Cs", "1a", 0, 0, 0], ["Cs", "2d", "1/3", "2/3", 0.3201], ["Ce", "1b", 0, 0, 0.5], ["Cu", "2d", "1/3", "2/3", 0.8688], ["Br", "3e", 0.5, 0, 0], ["Br", "6i", 0.1747, 0.8253, 0.6758]], "relaxed_in": "r²SCAN+rVV10", "starting_structure": "a calculated one from the Alexandria database"}, "ground_state": {"method": "r²SCAN+rVV10", "program": "dft", "energy_above_hull_meV_per_atom": 22, "magnetic_order": "ferromagnetic"}, "notes_on_the_results": {"notes": ["The plasma frequency is 0.71 eV in the ab plane and 0.48 along c, with a root mean square of 0.64.", "The resistivity times λ is 132 × 10⁻¹⁶ Ω m² in the ab plane and 185 along c, with a harmonic mean of 146.", "The mean plasma frequency is 0.01 eV for the majority spin and 0.64 eV for the minority spin, which add in squares. In these sums the two spins have 0.49 and 0.43 states per eV and atom, with root-mean-square velocities of 0.009 and 1.09 × 10⁵ m/s. With one relaxation time, the current's spin polarisation is 100%, in favour of the minority spin.", "The remaining notes are on the crystal's structure and ground state.", "The crystal's relaxation moved far from the starting structure.", "The ground state's Fermi level lies about 0.1 eV below a gap of about 0.8 eV, with 1 hole between them for every 15 atoms."]}, "run_times": {"this_property": ["r²SCAN+rVV10 single point with band energies, 7 runs (15 atoms, 288 k-points, spin-polarised): from 28 s (bands at 24 k-points) to 2.9 min (bands at 394 k-points) on 16 vCPUs (Intel Xeon), summing to 11 min.", "BoltzTraP2, band interpolation and Boltzmann transport, 4 runs (15 atoms, 5 bands): from 2 s (24 irreducible k-points) to 3 s (394 irreducible k-points) on 4 vCPUs (AMD EPYC), summing to 9 s.", "Together these used 2.9 vCPU-hours."]}}